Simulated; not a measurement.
{"material": "amorphous Si₈₃Ba₁₇ oxide", "nominal_atomic_percent": {"Ba": 6.01, "O": 64.66, "Si": 29.33}, "how_its_cells_were_made": "The learned potential PET-MAD-S 1.6 cooled 6 melts of about 99 atoms (starting temperature 4300 to 4500 K) at 94 to 98 K/ps, with its pressure corrected to DFT's, to 45% of their starting temperature, and then to 300 K in a few ps. VASP, in r²SCAN+rVV10 without spin, then relaxed each glass's atoms and volume at 0 K. Springs kept the hot anions from pairing. So fast a quench leaves more disorder than a real glass has, and the composition may really crystallise or unmix.", "cell": "Number 6 of 6. One cell's values scatter about the glass's.", "atoms_in_the_cell": {"Ba": 6, "O": 64, "Si": 29}, "structure": {"method": "A learned potential's quench, last relaxed in r²SCAN+rVV10 by our DFT code.", "cubic_cell_side_angstrom": 11.501, "positions_angstrom": {"Ba": [[10.98, 10.77, 3.47], [1.86, 3.38, 0.04], [7.29, 7.91, 10.58], [7.07, 8.87, 3.67], [4.14, 6.07, 5.02], [5.72, 4.02, 0.52]], "O": [[7.2, 9.72, 1.12], [0.93, 1.76, 4.66], [9.63, 8.52, 3.59], [4.18, 6.13, 7.42], [4.97, 3.93, 2.95], [11.25, 0.95, 6.83], [6.12, 0.69, 1.6], [10.74, 6.15, 4.43], [8.28, 9.18, 6.37], [1.35, 6.65, 0.09], [4.68, 3.12, 7.41], [9.11, 3.05, 4.55], [6.71, 6.78, 5.2], [5.48, 4.75, 9.33], [3.2, 3.36, 9.6], [9.44, 8.53, 8.72], [2.04, 8.53, 6.62], [10.89, 8.62, 6.56], [1.21, 0.72, 9.98], [0.52, 8.05, 8.8], [8.32, 0.49, 0.25], [8.83, 11.44, 7.35], [8.9, 11.15, 4.66], [9.05, 2.47, 7.17], [3.82, 0.34, 9.67], [0.71, 8.27, 3.95], [10.54, 7.79, 10.98], [5.18, 7.33, 9.73], [2.34, 6.82, 2.49], [9.01, 6.77, 6.71], [4.13, 1.28, 3.2], [2.34, 3.2, 2.88], [6.57, 10.87, 5.77], [7.79, 4.58, 6.26], [1.86, 9.45, 2.05], [9.14, 3.05, 11.5], [3.47, 8.54, 4.11], [1.76, 11.06, 5.83], [3.58, 8.13, 0.64], [10.5, 4.37, 6.33], [6.79, 6.47, 7.9], [5.64, 2.21, 9.7], [7.96, 5.53, 0.09], [9.47, 1.75, 2.28], [10.65, 5.19, 0.16], [4.54, 0.96, 5.99], [2.29, 1.93, 6.94], [10.98, 7.02, 1.95], [9.03, 4.37, 2.2], [0.7, 6.33, 6.71], [11.29, 3.41, 3.01], [10.83, 0.94, 0.2], [1.21, 4.47, 4.96], [3.58, 5.37, 0.6], [5.87, 0.07, 8.13], [4.03, 10.74, 1.38], [4.18, 10.05, 6.71], [3.62, 3.16, 5.03], [10.94, 10.23, 10.08], [2.1, 10.45, 8.32], [2.29, 10.1, 10.98], [6.17, 11.19, 10.65], [3.89, 1.89, 0.69], [10.2, 1.15, 9.19]], "Si": [[9.39, 1.59, 0.65], [2.58, 10.03, 6.83], [11.15, 0.33, 10.21], [4.64, 3.4, 9.01], [3.9, 2.89, 3.42], [2.41, 11.13, 9.74], [2.99, 9.63, 0.87], [5.4, 0.61, 9.58], [4.48, 0.8, 1.67], [2.2, 8.29, 3.23], [1.11, 3.22, 3.92], [5.29, 11.23, 6.67], [10.82, 7.49, 3.49], [9.15, 4.62, 0.56], [1.2, 1.07, 6.12], [8.2, 10.78, 6.01], [9.68, 3.18, 3.07], [9.84, 1.15, 7.61], [9.07, 3.65, 6.07], [7.48, 6.18, 6.46], [9.38, 8.27, 7.08], [0.7, 7.86, 7.18], [5.25, 6.25, 8.57], [6.94, 11.19, 0.6], [10.79, 8.67, 9.64], [0.01, 5.38, 5.61], [2.81, 6.69, 0.91], [3.79, 2.31, 6.39], [11.28, 6.67, 0.43]]}}, "density": {"method": "The volume that VASP's r²SCAN+rVV10 gave after the learned potential's quench.", "known_error": "It was 4% from the measured density (root mean square) in 45 oxide glasses and dense films.", "g_per_cm3": 2.91}, "thermal_conductivity": {"method": "Calculated by the harmonic theory of Allen and Feldman, in r²SCAN+rVV10 without spin, by our plane-wave PAW DFT code. That relaxed the cell's atoms again at its volume, to 0.003 eV/Å, and found its force constants by perturbation theory, at 500 eV and Γ. They were interpolated to 4×4×4 wavevectors, with the long-ranged forces of the Born charges. A mode's diffusivity sums its couplings to the others by the heat flux, and we gave that sum's delta function a Gaussian's standard deviation of 1.4 meV, which is four spacings of the lower half of the modes. The modes have Bose–Einstein statistics, and the structure is frozen at every temperature. Anharmonicity, the long free paths of sound waves, any electrons' heat and a film's interfaces are left out.", "known_error": "It usually reads low, and it failed its check on films. For about 55 bulk oxide glasses at room temperature, it gave a median 0.8 of the measured value, and 0.65 to 1.1 for eight in ten. About a quarter of those were measured as diffusivities, which we multiplied by our own heat capacities. For 19 oxide and nitride films the median was 0.8 too, but that range was 0.5 to 1.6, and it predicted the changes between one laboratory's films no better than assuming none. In–Zn and In–Ga–Zn oxides read 0.45 to 0.75, and no oxide of Hf or Zr could be checked. Other temperatures are nearly unchecked, and the cold values can be much lower still, as Si₃N₄'s was at 100 K.", "at_300_k_w_per_m_k": 0.669, "along_x_y_and_z_at_300_k_w_per_m_k": [0.617, 0.711, 0.677], "by_temperature_w_per_m_k": {"100 K": 0.347, "150 K": 0.469, "200 K": 0.556, "250 K": 0.62, "300 K": 0.669, "400 K": 0.737, "500 K": 0.781, "600 K": 0.81}}, "dielectric_response": {"method": "Perturbation theory in r²SCAN+rVV10 by our DFT code, on a shifted 2×2×2 mesh, with the ions' part from the harmonic modes at Γ. One soft mode can dominate that part in a cell.", "known_error": "These weren't themselves checked against measurements. In 356 oxide cells both constants were a median 2% above those of a method in VASP, whose static constant erred by about 25% against measured oxides. That one was 1.6 to 1.8 times too high for five of nine films with much La or Zr, and only 0.4 to 0.6 of the four highest measured constants, those of Nb₂O₅, SrTa₂O₆, LaLuO₃ and a bismuth borate.", "electronic_dielectric_constant": 2.36, "static_dielectric_constant": 5.96, "mean_born_charges_e": {"Ba": 2.55, "O": -1.68, "Si": 3.18}}, "run_times": ["r²SCAN+rVV10 relaxation, perturbation theory with a field and Allen–Feldman sums in our DFT code (99 atoms): 439 s on 16 vCPUs (AMD EPYC)."]}